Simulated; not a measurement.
{"formula": "CdPdF6", "space_group": "R-3", "property": "band gap's change with temperature", "method": {"name": "the non-adiabatic theory of Allen, Heine and Cardona, with r²SCAN's electrons and harmonic phonons from displaced atoms in a supercell, and a learned potential's thermal expansion", "program": "VASP 6.6.1, with our DFT code for the Born charges, the electronic permittivity and the expansion's effect on the gap; UPET 0.3.1 for the learned potentials; phonopy 4.13.0 to test the phonons; and our own scripts for the force constants, the longest polar waves, Fröhlich's estimate and the expansion", "known_error": "In our tests on tetrahedral group IV, III–V and II–VI semiconductors, 12 slopes near 300 K were typically 12% off measurement, mostly too gentle, and 15 zero-point shifts 40% off (most against the values in Miglio et al., arXiv:2011.12765), mostly too large in size, but other crystals may err far more: in LiH the method missed nearly all of the gap's measured fall from 0 to 300 K."}, "notes": ["The phonons were calculated in one supercell, of 64 atoms and with one wave vector for its electrons, and interpolated to a mesh of 16×16×16, with a correction for longer polar waves.", "The thermal expansion is by the quasi-harmonic approximation to first order, in the learned potential PET-OMAD, on a structure that the potential relaxed and DFT didn't. Its strains are put on the cell that is given, and DFT gives their effect on the gap.", "Such potentials' expansions are typically 10 to 20% off measurement, and sometimes far more, and they often err on which axis expands more.", "A broadening of the levels by 20 meV leaves the polar phonons' part of the slope unsure by about 20%, and usually too steep.", "Each shift, and each change of the cell, is from the static crystal, whose atoms are at rest. A band edge's shift is positive upward in energy. The edges' wave vectors are the ground state's, and a real or warm crystal may order its valleys otherwise. Excitons, spin–orbit coupling and the phonons' anharmonicity are left out.", "Fröhlich's binding, αħω, is what the field of the polar phonons alone would give a carrier at its band edge, and is only for comparison. Its mass is the square of the mean of √m over directions and over the edge's bands, a polar phonon's energy from the edge.", "A band edge's k is in the reciprocal vectors of the cell that is given.", "The remaining notes are on the crystal's structure and ground state.", "In our tests on compounds of Rh, Ir, Pd, Pt or Au with oxygen or a halogen, the gap in r²SCAN was typically 30 to 50% narrower than HSE06's, which may itself be too wide."], "caution": "Some of these results are doubtful; see the notes after them.", "structure": {"cell": {"a": 5.085, "c": 14.476}, "sites": [["Cd", "3a", 0, 0, 0], ["Pd", "3b", 0, 0, 0.5], ["F", "18f", 0.0217, 0.3673, 0.0892]], "relaxed_in": "r²SCAN", "starting_structure": "a calculated one from the Materials Project"}, "values": {"slope_at_300_K_meV_per_K": null, "zero_point_shift_meV": null, "shift_at_300_K_meV": null}, "ground_state": {"method": "r²SCAN", "program": "our DFT code", "energy_above_hull_meV_per_atom": 0, "band_gap_eV": 2.37, "magnetic_order": "none"}, "notes_on_the_results": {"notes": ["No value is given.", "In r²SCAN a phonon branch is imaginary or nearly so between the wave vectors that were calculated.", "Either the crystal is close to a distortion or the interpolation fails, and harmonic averages can't be trusted.", "Halving that mesh moves the shifts at 0 and 300 K by 3 and 143 meV, and the slope by 0.47 meV/K, which is too much to trust them.", "The run's numbers follow all the same, and may be far off.", "At a fixed lattice, zero-point motion moves the valence edge (at the zone-boundary point k = (0, 0.5, 1)) by +205 meV and the conduction edge (at the zone-boundary point k = (0, 0.5, 1)) by −435, and so the gap by −640.", "At 300 K these are +404, −592 and −996 meV.", "For comparison, the long-range field of polar phonons alone would bind a hole by 209 meV (α = 5.3, with ⟨√m⟩² = 3.6 electron masses), and an electron by 231 meV (α = 5.9, with ⟨√m⟩² = 4.4 electron masses).", "That is Fröhlich's αħω, with ε∞ = 3.1, ε₀ = 5.7 and a mean polar phonon of 39 meV.", "The phonons' mean energy is 35 meV.", "The atoms' root mean square displacements along one axis at 0 and 300 K are, in pm: F 7.5 and 22.4; Pd 3.9 and 14.3; Cd 4.7 and 17.3.", "The expansion changes the volume by +0.96% at 0 K and +1.62% at 300 K, by which temperature it has changed a by +0.60% and c by +0.40%.", "That would move the gap by −15 meV at 0 K and −25 meV at 300 K, with a slope of −0.063 meV/K.", "A second learned potential, PET-MAD, gives its own expansion, likewise of a structure that it relaxed, which moves the gap by −20 meV at 0 K and −43 meV at 300 K, with a slope of −0.118 meV/K.", "In all, the gap lies −655 meV from the static crystal's at 0 K, and −1020 meV at 300 K.", "Near 300 K it changes by −1.879 meV/K: −1.816 by vibrations and −0.063 by expansion.", "With the static gap of 2.37 eV in r²SCAN, that leaves 1.35 eV at 300 K.", "None of these shifts is settled.", "An electron couples so strongly that it may well trap itself, which this theory leaves out.", "Some phonons come out imaginary or next to zero from the interpolation, and the imaginary ones are left out.", "F moves so far that anharmonicity, which is left out, probably matters at 300 K.", "A second run, in a wider supercell, could outlast the 20 hours that a run is given here.", "In VASP's runs for the vibrations, the gap between the wave vectors of the ground state's edges is 2.28 eV before any shift."]}, "run_times": {"this_property": ["Our DFT code, r²SCAN single point, 8 runs (8 atoms): from 8 s (162 k-points) to 19 s (432 k-points) on 4 vCPUs (Intel Xeon), summing to 2.0 min.", "Our DFT code, r²SCAN DFPT permittivity and Born charges with their ground state (8 atoms, 162 k-points, further k-points of its own for the field's response): 9 s on 16 vCPUs (AMD EPYC).", "The learned potential PET-OMAD, relaxation, and quasi-harmonic phonons in supercells (8-atom unit cell): 2.4 min on 4 vCPUs (AMD EPYC).", "Our DFT code, r²SCAN single point with band energies, 10 runs (8 atoms, 98 k-points): from 7 s (bands at 3 k-points) to 13 s (bands at 50 k-points) on 4 vCPUs (Intel Xeon), summing to 1.7 min.", "The learned potential PET-MAD, relaxation, and quasi-harmonic phonons in supercells (8-atom unit cell): 2.4 min on 4 vCPUs (AMD EPYC)."]}}